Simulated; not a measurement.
{"formula": "Sr2Pt3AgGa4", "space_group": "P-4m2", "property": "electric field gradients and quadrupole couplings", "method": {"name": "r²SCAN", "program": "dft", "known_error": "These runs use's own PAW data, which differ from the ground state's."}, "notes": ["The gradients are for atoms at rest. Vzz is the tensor's principal value of largest size. A coupling is the size of eQVzz/h, for the isotope's tabulated quadrupole moment Q (Stone, IAEA, INDC(NDS)-0833, 2021). A site's number counts its element's sites in the structure's order.", "Spin–orbit coupling is left out, which can move the gradients at and beside Pt. In our tests it moved some heavy elements' by next to nothing, and Bi's in Bi₂Se₃ by over half."], "caution": "Some of these results are doubtful; see the notes after them.", "values": {"sites": {"Sr": {"Vzz_1e21_V_per_m2": 1.86, "asymmetry": 0.7, "isotope": "87Sr", "quadrupole_coupling_size_MHz": 13.7, "highest_NQR_line_MHz": 2.19}, "Pt1": {"Vzz_1e21_V_per_m2": 14.6, "asymmetry": 0.0, "Vzz_axis": "along c"}, "Pt2": {"Vzz_1e21_V_per_m2": -5.1, "asymmetry": 0.07, "Vzz_axis": "along c (towards a neighbouring Ga)"}, "Ag": {"Vzz_1e21_V_per_m2": 9.45, "asymmetry": 0.0}, "Ga1": {"Vzz_1e21_V_per_m2": null}, "Ga2": {"Vzz_1e21_V_per_m2": -0.76, "asymmetry": 0.0, "isotope": "69Ga", "quadrupole_coupling_size_MHz": 3.16, "highest_NQR_line_MHz": 1.58}, "Ga3": {"Vzz_1e21_V_per_m2": 4.05, "asymmetry": 0.79, "isotope": "69Ga", "quadrupole_coupling_size_MHz": 16.8, "highest_NQR_line_MHz": 9.21}}}, "structure": {"cell": {"a": 4.459, "c": 10.161}, "sites": [["Sr", "2g", 0, 0.5, 0.2513], ["Pt", "1a", 0, 0, 0], ["Pt", "2g", 0, 0.5, 0.625], ["Ag", "1b", 0.5, 0.5, 0], ["Ga", "1c", 0.5, 0.5, 0.5], ["Ga", "1d", 0, 0, 0.5], ["Ga", "2g", 0, 0.5, 0.8719]], "relaxed_in": "r²SCAN", "starting_structure": "a calculated one from the Alexandria database"}, "ground_state": {"method": "r²SCAN", "program": "dft", "energy_above_hull_meV_per_atom": 8, "magnetic_order": "none"}, "notes_on_the_results": {"notes": ["In 10²¹ V/m², Vzz comes out as +0.02 (asymmetry 0.00) at Ga1. That isn't given as a value, since it changes much with the k-points.", "By Löwdin's projections in the DFT code, Pt1's d orbitals hold 9.08 electrons, and dxy + dx²−y² − (dxz + dyz)/2 − dz² is −0.07, with z along the axis of Vzz; Pt2's d orbitals hold 9.03 electrons, and dxy + dx²−y² − (dxz + dyz)/2 − dz² is 0.00, with z along the axis of Vzz. These counts move charge from anions to cations, so they compare only between sites with like neighbours, and to about 0.03 electron. A positive imbalance makes Vzz more positive, but uneven p orbitals, which aren't counted, often outweigh it.", "The gradient at Pt1 and Pt2 is what is left of large parts that cancel.", "At Sr, Ag, Ga2 and Ga3, a coarser mesh of k-points may change the gradient by up to a quarter, or by 0.04 × 10²¹ V/m² where it is small.", "We haven't compared a gradient at Pt1 and Pt2 with measurement, so the known error doesn't cover it."]}, "run_times": {"this_property": ["r²SCAN single point with electric field gradients (10 atoms, 1,960 k-points): 79 s on 4 vCPUs (Intel Xeon).", "r²SCAN single point with electric field gradients on a coarser k-mesh as a check (10 atoms, 968 k-points): 89 s on 4 vCPUs (Intel Xeon).", "r²SCAN single point (10 atoms, 432 k-points): 26 s on 4 vCPUs (AMD EPYC).", "Together these used 13 vCPU-minutes."]}}